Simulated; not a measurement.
{"formula": "MoNi14Cu", "space_group": "P4/mmm", "property": "magnetic ground state among collinear orders", "method": {"name": "r²SCAN", "program": "dft", "known_error": "On metals of V to Ni other than oxides and halides in our tests, it told rightly whether a magnet has a net moment or is an antiferromagnet in 82 of 96, made strong magnets' net moments 14% too large on average, and gave moments to 13 of 22 that have no magnetic order. Its competing phases and elements may have used any of our builds. Put on one zero, their energies agreed within 0.13 meV per atom in nine of ten, but about one magnetic run in fifty ended in another state."}, "notes": ["The moments are spins alone, and a site's is that within a sphere whose radius is about 0.4 of its atom's shortest bond.", "A label such as Ni1 counts that element's sites, in the structure's order.", "Moments that are too large can reverse the polarisation's sign, as they do in iron.", "In our tests r²SCAN made most magnetic metals' net moments too large, a few by over half. A weak moment can be several times too large, and even a large one may not be real."], "caution": "Some of these results are doubtful; see the notes after them.", "values": {"magnetic_order": "ferromagnetic", "kind_of_order_is_decided_in_this_method": false, "net_moment_μB_per_formula_unit": 7.43, "magnetisation_T": 0.5, "site_moments_μB": {"Ni1": 1.0, "Ni2": 0.74, "Ni3": 0.75, "Ni4": 0.23, "Ni5": 0.55}, "spin_polarisation_at_fermi_level_percent": -70, "list_of_orders": [{"order": "parallel spins", "energy_meV_per_magnetic_atom": 0}, {"order": "spins opposed in none of the Ni2–Ni5 pairs at 2.46 Å, none of the Ni1–Ni5 pairs at 2.46 Å, none of the Ni1–Ni3 pairs at 2.49 Å and all of the Ni5–Ni5 pairs at 3.57 Å", "energy_meV_per_magnetic_atom": 3.0}, {"order": "spins opposed in 4/7 of the Ni2–Ni5 pairs at 2.46 Å, 3/7 of the Ni1–Ni5 pairs at 2.46 Å, half of the Ni1–Ni3 pairs at 2.49 Å and all of the Ni5–Ni5 pairs at 3.57 Å (0.2 to 0.9 μB on only 11/12 of the Ni)", "energy_meV_per_magnetic_atom": 49}]}, "structure": {"cell": {"a": 4.975, "c": 7.012}, "sites": [["Mo", "1a", 0, 0, 0], ["Ni", "1b", 0, 0, 0.5], ["Ni", "1d", 0.5, 0.5, 0.5], ["Ni", "2e", 0, 0.5, 0.5], ["Ni", "2f", 0, 0.5, 0], ["Ni", "8r", 0.2508, 0.2508, 0.2546], ["Cu", "1c", 0.5, 0.5, 0]], "relaxed_in": "r²SCAN", "starting_structure": "a calculated one from the Alexandria database"}, "ground_state": {"method": "r²SCAN", "program": "dft", "energy_above_hull_meV_per_atom": 47}, "notes_on_the_results": {"notes": ["By their coarse meshes of k-points, the list's energies can be several meV off.", "The polarisation is averaged over about 0.1 eV, and is negative since it favours the minority spin.", "The magnetic order is undecided, since the lowest states are too close to rank with confidence. One of them has opposed spins and no net moment, and the values are for another.", "This is the lowest state found from 59 collinear starts. The list's distances and energies, per magnetic atom, are from rougher runs with fewer k-points, on the structure relaxed from parallel spins. With the two compared states relaxed and with the full k-points, the best other state lies 3.2 meV per magnetic atom higher. The list leaves out further states, from +49 up. The atoms that count as magnetic here are 6/7 of the Ni."]}}